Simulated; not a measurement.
{"formula": "Cs3Pb2PaTe6", "space_group": "C2/m", "property": "electric field gradients and quadrupole couplings", "method": {"name": "r²SCAN+rVV10", "program": "dft", "known_error": "In our tests on 74 crystals, 83 quadrupole couplings of various elements lay typically 10% from the measured ones, and within 25% four times in five, though small ones can be far off."}, "notes": ["The gradients are for atoms at rest. Vzz is the tensor's principal value of largest size. A coupling is the size of eQVzz/h, for the isotope's tabulated quadrupole moment Q (Stone, IAEA, INDC(NDS)-0833, 2021). A site's number counts its element's sites in the structure's order. The gradients are calculated with harder PAW data than usual, which can change the gradients at elements other than Pa by about a tenth.", "Spin–orbit coupling is left out, which can move the gradients at and beside Pb, Pa and Te. In our tests it moved some heavy elements' by next to nothing, and Bi's in Bi₂Se₃ by over half.", "The remaining notes are on the crystal's structure and ground state.", "Few compounds of Pa have been made, so a missing competing phase is likelier than usual.", "Without spin–orbit coupling, the gap in r²SCAN+rVV10 of a compound of Pb, Bi or Po can be far wider than the real one, as it is in PbTe and Bi₂Te₃.", "With spin–orbit coupling a gap in r²SCAN+rVV10 is usually too narrow, so it needn't be nearer the real one than the gap without."], "values": {"sites": {"Cs1": {"Vzz_1e21_V_per_m2": -9.31, "asymmetry": 0.09, "isotope": "133Cs", "quadrupole_coupling_size_MHz": 0.772, "highest_NQR_line_MHz": 0.165}, "Cs2": {"Vzz_1e21_V_per_m2": -8.78, "asymmetry": 0.04, "isotope": "133Cs", "quadrupole_coupling_size_MHz": 0.728, "highest_NQR_line_MHz": 0.156}, "Pb": {"Vzz_1e21_V_per_m2": -3.98, "asymmetry": 0.37}, "Pa": {"Vzz_1e21_V_per_m2": 6.68, "asymmetry": 0.33, "Vzz_axis": "at 58° to its shortest bond (to Te)"}, "Te1": {"Vzz_1e21_V_per_m2": -10.6, "asymmetry": 0.28}, "Te2": {"Vzz_1e21_V_per_m2": -10.7, "asymmetry": 0.05}}}, "structure": {"cell": {"a": 8.096, "b": 13.961, "c": 9.125, "beta": 106.93}, "sites": [["Cs", "2a", 0, 0, 0], ["Cs", "4g", 0, 0.3225, 0], ["Pb", "4h", 0, 0.1648, 0.5], ["Pa", "2d", 0, 0.5, 0.5], ["Te", "4i", 0.2567, 0, 0.6978], ["Te", "8j", 0.2188, 0.3444, 0.6919]], "relaxed_in": "r²SCAN+rVV10", "starting_structure": "a calculated one from the Alexandria database"}, "ground_state": {"method": "r²SCAN+rVV10", "program": "dft", "energy_above_hull_meV_per_atom": 0, "magnetic_order": "none"}, "run_times": {"this_property": ["r²SCAN+rVV10 single point with electric field gradients (12 atoms, 100 k-points, 800 eV cutoff): 97 s on 16 vCPUs (Intel Xeon)."]}}